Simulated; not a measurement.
{"formula": "TeSe3O", "space_group": "P1", "property": "band gap", "method": {"name": "HSE06, without phonons or spin–orbit coupling, but for the values that name the coupling", "program": "dft", "known_error": "In our tests on 150 semiconductors to which it gave 1 to 4 eV, HSE06 missed the measured gap by 0.3 eV on average, and was up to about 1 eV too narrow in ionic ones."}, "notes": ["HSE06's band edges were sought on its k-mesh, at points where the ground state's bands lie at or near their edges, and where its own levels pointed to a narrower gap. So a place that symmetry doesn't fix is usually taken from those bands, and is only rough.", "The change that spin–orbit coupling makes to the gap is from HSE06 made self-consistent with it.", "Coordinates of k are in the reciprocal axes of the conventional cell."], "caution": "The crystal's structure or ground state is in some doubt; see the notes after the results.", "values": {"band_gap_eV": 2.03, "gap_type": "indirect", "valence_top_at": "zone-boundary point k = (0, 0, 0.5)", "conduction_bottom_at": "near k = (0.04, 0.08, 0.19)", "least_direct_gap_eV": 2.07, "least_direct_gap_at": "zone-boundary point k = (0, 0, 0.5)", "band_gap_with_spin_orbit_eV": 1.98, "least_direct_gap_with_spin_orbit_eV": 2.05}, "structure": {"cell": {"a": 4.244, "b": 8.382, "c": 8.021, "alpha": 80.02, "beta": 84.12, "gamma": 76.17}, "sites": [["Te", "1a", 0, 0, 0], ["Te", "1a", 0.4194, 0.1276, 0.6129], ["Se", "1a", 0.1905, 0.6781, 0.0562], ["Se", "1a", 0.1379, 0.7744, 0.5102], ["Se", "1a", 0.2838, 0.3642, 0.8166], ["Se", "1a", 0.4877, 0.6732, 0.2886], ["Se", "1a", 0.8934, 0.5628, 0.6702], ["Se", "1a", 1.0449, 0.2538, 0.3942], ["O", "1a", 0.0837, 1.0224, 0.7573], ["O", "1a", 0.5671, 0.0151, 0.9612]], "relaxed_in": "r²SCAN+rVV10", "starting_structure": "a calculated one from the Alexandria database"}, "ground_state": {"method": "r²SCAN+rVV10", "program": "dft", "energy_above_hull_meV_per_atom": 134, "band_gap_eV": 1.49, "band_gap_with_spin_orbit_eV": 1.45, "magnetic_order": "none"}, "notes_on_the_results": {"notes": ["At their nearest, the two edges' k-points lie 0.27 Å⁻¹ apart.", "The remaining notes are on the crystal's structure and ground state.", "The crystal's relaxation moved far from the starting structure."]}, "run_times": {"this_property": ["HSE06 single point with band energies (10 atoms, 72 k-points, bands at 6 k-points): 55 s on 32 vCPUs (AMD EPYC).", "HSE06 single point with band energies (10 atoms, 16 k-points, bands at 1 k-point): 28 s on 16 vCPUs (AMD EPYC).", "HSE06+SOC single point with band energies (10 atoms, 16 k-points, bands at 1 k-point): 3.7 min on 16 vCPUs (AMD EPYC).", "Together these used 97 vCPU-minutes."]}}